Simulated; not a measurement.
{"formula": "Nb2P4O15", "space_group": "P2_1", "property": "point defect", "of": {"defect": "interstitial Nb"}, "method": {"name": "HSE06 supercell at one k-point, with the atoms held where r²SCAN left them after a search in PBEsol, and corrected for its size", "program": "VASP 6.6.1, with our DFT code for the band gap and the permittivities, and pydefect 0.10.1 for the correction"}, "notes": ["Charges from +5 to −1 were calculated, in a supercell of 84 atoms whose images lie 10.7 Å apart. There, at one mean-value k-point, away from Γ, VASP relaxed 20 defect structures with PBEsol, and then, with r²SCAN, the best at each charge that the defect held. A relaxation stops, often at its first step in the second functional, once it is predicted to gain under 4 meV more in the first or 8 meV in the second, and that gain is counted. One that runs out of steps may have up to 50 meV left. The size correction (after Kumagai and Oba) uses a static permittivity of 6.6 to 8.3 by axis.", "Each charge's spin was chosen at a k-point that splits degenerate levels, and in PBEsol unless another came close there, so a higher one may be the true one. Only its likeliest places were calculated, so a lower one may have been missed. Only the nearest neighbours are listed, so longer bonds may be left out.", "In such a compound of Nb, HSE06's gap may be too wide as well as too narrow, and the levels' depths err with it.", "The remaining notes are on the crystal's structure and ground state.", "In a wide-gap oxide of Ti, V, Nb, Ta, Mo or W, the gap in r²SCAN is typically 0 to 15% below the measured edge of absorption, by our tests."], "caution": "Some of these results are doubtful; see the notes after them.", "structure": {"cell": {"a": 8.435, "b": 6.649, "c": 10.951, "beta": 105.79}, "sites": [["Nb", "2a", 0.1961, 0, 0.4017], ["Nb", "2a", 0.2158, 0.9766, 0.8975], ["P", "2a", 0.1732, 0.6731, 0.1432], ["P", "2a", 0.1901, 0.2971, 0.6577], ["P", "2a", 0.413, 0.6149, 0.6113], ["P", "2a", 0.4163, 0.3512, 0.1456], ["O", "2a", 0.0153, 0.5566, 0.094], ["O", "2a", 0.0355, 0.4152, 0.5983], ["O", "2a", 0.1606, 0.2149, 0.3159], ["O", "2a", 0.1707, 0.809, 0.7769], ["O", "2a", 0.1735, 0.809, 0.2534], ["O", "2a", 0.1993, 0.2271, 0.7909], ["O", "2a", 0.2193, 0.1273, 0.5739], ["O", "2a", 0.2218, 0.7826, 0.0376], ["O", "2a", 0.2815, 0.7108, 0.5113], ["O", "2a", 0.3089, 0.1986, 0.0661], ["O", "2a", 0.319, 0.5193, 0.1975], ["O", "2a", 0.3451, 0.4425, 0.6823], ["O", "2a", 0.4463, 0.0215, 0.4294], ["O", "2a", 0.464, 0.957, 0.9143], ["O", "2a", 0.4818, 0.7692, 0.7213]], "relaxed_in": "r²SCAN", "starting_structure": "a calculated one from the Materials Project"}, "values": {"host_band_gap_eV": 5.34, "stable_charges": [5, 4, 3, 2, 1, 0], "transition_levels": [{"charges": "+5/+4", "above_valence_band_eV": 1.29, "below_conduction_band_eV": 4.05}, {"charges": "+4/+3", "above_valence_band_eV": 2.11, "below_conduction_band_eV": 3.23}, {"charges": "+3/+2", "above_valence_band_eV": 3.05, "below_conduction_band_eV": 2.3}, {"charges": "+2/+1", "above_valence_band_eV": 3.67, "below_conduction_band_eV": 1.67}, {"charges": "+1/0", "above_valence_band_eV": 4.08, "below_conduction_band_eV": 1.26}]}, "ground_state": {"method": "r²SCAN", "program": "our DFT code", "energy_above_hull_meV_per_atom": 15, "magnetic_order": "none"}, "notes_on_the_results": {"notes": ["VASP then ran HSE06 on six of the defect's structures and on the perfect cell, with the atoms held. Those are the states that were stable in r²SCAN or might become so, with any other spin that lay lowest in PBEsol but that neither of the two could hold, and the hybrid hasn't tested any other charge. The valence-band top is the perfect cell's highest level, moved by r²SCAN's step from its k-point to the true top, and the gap of 5.3 eV is HSE06's by our DFT code.", "As the Fermi level rises through the gap, the defect's charge goes from +5 to +4, then +3, then +2, then +1, then 0. (+5/+4) lies 1.29 eV above the valence-band top and 4.05 eV below the conduction-band bottom. (+4/+3) lies 2.11 eV above the valence-band top and 3.23 eV below the conduction-band bottom. (+3/+2) lies 3.05 eV above the valence-band top and 2.30 eV below the conduction-band bottom. (+2/+1) lies 3.67 eV above the valence-band top and 1.67 eV below the conduction-band bottom. (+1/0) lies 4.08 eV above the valence-band top and 1.26 eV below the conduction-band bottom. No negative state was found to be stable in the gap.", "Counting from the valence-band top, the study from r²SCAN's energies, in the same gap, has (+5/+4) at 1.49 eV; (+4/+3) at 2.14 eV; (+3/+2) at 3.03 eV; (+2/+1) at 3.75 eV; (+1/0) at 4.31 eV.", "At a charge of +3, it has 6 O at 1.94 to 2.33 Å. At a charge of +2, with one unpaired electron and 71% of the atoms' spin on two Nb, it has 5 O at 1.91 to 2.32 Å, and one O atom has moved 0.7 Å off its site. At a charge of +4, with one unpaired electron and 80% of the atoms' spin on one Nb, it has 5 O at 1.82 to 2.22 Å. At a charge of +1, with two unpaired electrons and 74% of the atoms' spin on two Nb, it has 4 O at 1.89 to 2.21 Å, and one O atom has moved 0.8 Å off its site. At a charge of +5, it has 5 O at 1.79 to 2.16 Å.", "At a charge of +1, HSE06 leaves a force of 2.1 eV/Å, net of any in the perfect cell, on an atom, so that state might gain up to some tenths of an eV by relaxing.", "At a charge of +5 at least one starting structure didn't settle, or rearranged the whole cell, and is left out. Where Nb has a partly filled d or f shell, its levels are less sure, since its structures and spins come from semilocal functionals, and a hybrid too can misplace such a shell. At a charge of +5 the correction for the cell's size is 6.2 eV. It takes the charge as a point, and hasn't been tested here at so high a charge, so what rests on that state is less sure than usual.", "In r²SCAN another spin lay about as low at a charge of +1. The hybrid may not have been run with that spin, so such a charge may be more stable than it seems here.", "The remaining notes are on the crystal's structure and ground state.", "The crystal's relaxation began in space group P1 with 42 atoms in the primitive cell, and ended within 0.03 Å of the higher symmetry of space group P2_1."], "on_the_method": {"known_error": "This sort of defect wasn't checked systematically, but donors' levels deeper than 0.1 eV were 0.3 eV from measured ones on average, and anion vacancies' 0.5 eV."}}, "run_times": {"this_property": ["Our DFT code, r²SCAN single point, 2 runs (42 atoms): 22 s (18 k-points) and 73 s (72 k-points) on 16 vCPUs (Intel Xeon).", "Our DFT code, HSE06 single point with band energies (42 atoms, 12 k-points, bands at 1 k-point): 7.6 min on 16 vCPUs (Intel Xeon).", "Our DFT code, r²SCAN single point with band energies (42 atoms, 45 k-points, bands at 4 k-points): 46 s on 16 vCPUs (Intel Xeon).", "Our DFT code, r²SCAN DFPT Γ-point phonons, permittivity and Born charges with their ground state (42 atoms, 18 k-points, further k-points of its own for the field's response): 4.5 min on 16 vCPUs (AMD EPYC).", "pydefect, finite-size charge corrections, 30 runs: 1 to 8 s each on 4 vCPUs, summing to 79 s.", "Its runs, timed or not, include those on the perfect crystal, and the semilocal search for the defect's structures."]}}